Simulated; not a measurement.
{"property": "hyperfine couplings of a paramagnetic defect, as ESR and ENDOR would see them", "host": "4H-SiC", "formula": "SiC", "defect": "S on a site of C next to a vacancy of Si", "symbol": "S_C–v_Si", "charge": 0, "spin_S": "1", "lies_on": "the hexagonal site of C and the hexagonal site of Si", "method": "Every coupling is calculated by DFT, and not measured, in the plane-wave PAW program VASP 6.6.1 (a patched build), with the tensors as in Szász, Hornos, Marsman and Gali (Phys. Rev. B 88, 075202). Each is under its method's name: the screened hybrid HSE06; DD-PBE0, an unscreened hybrid with a share of 1/ε∞ = 0.151 of exact exchange (with ε∞ from r²SCAN in our DFT code); the meta-GGA r²SCAN; or the GGA PBEsol. With less exact exchange a trapped carrier tends to spread further. The cell has 160 sites, on r²SCAN's lattice from our DFT code, with the Γ point alone, a cutoff of 400 eV and the PAW files C, S_GW and Si_GW. The starting structure and the spin came from an earlier search over sites, shapes and spins, in r²SCAN and HSE06 in our DFT code. HSE06 relaxed it at that spin, aiming at forces under 0.05 eV/Å. Each method was then made self-consistent at that one structure and spin, from HSE06's orbitals. To show the one k-point's error, which is probably smaller in the hybrids, PBEsol was also run on a 2×2×2 Monkhorst–Pack mesh. The contact term includes VASP's perturbative term for the core's polarisation at C, which VASP finds with a GGA's potential in every method. It leaves out the frozen core's polarisation at S and Si. The calculation is scalar-relativistic, with no spin–orbit coupling, and so has no g shift and no orbital term. It has no vibrations either. Nuclear spins, moments and abundances are from EasySpin's table, after Stone (IAEA INDC(NDS)-0658 and 0650).", "lab_check": "For nuclei other than transition-metal guests' own, the method passed its check against 73 measured couplings of 45 centres: HSE06's median error in a coupling's size was 7%, with 65 within 30%. DD-PBE0's was 7%, r²SCAN's 10% and PBEsol's 19%. HSE06's median error in 16 measured quadrupole couplings' sizes was 8%, and 58 of 71 centres had the point group of their source's model. Signs weren't checked, and many of the measured values were read from abstracts or from others' tables. Another 8 measured centres have no finished calculation.", "known_error": "In tests in HSE06 on a few centres, the largest coupling of the atom with the most spin changed by up to 7% in a cell twice as large (5 centres, in SiC, AlN, Si₃N₄ and HfO₂), by up to 3% with a higher cutoff and finer grids (9 centres), and by under 1% when relaxed further (10). In the first two of those tests, weaker couplings changed by up to 11% and 6%. All of those were at the Γ point. For five more centres in smaller cells of InGaZnO₄, In₂O₃ and ZnO, three of them at a mean-value point, the higher cutoff and finer grids changed none by over 4%. In narrower gaps the spin reaches further, and the errors are larger: for Se⁺ in Si, in PBEsol, 512 sites on a mesh changed the nearest Si's coupling by about 20%, and a weaker one by over a factor of two. Each PAW file was tested on a few small radicals or free ions, against all-electron X2C in PySCF in the same functional, with the coupling's operator by our own code. Each isotope below has VASP's error in a for the worst test with s-like spin, and for the worst with pure p or d spin, whose a comes from polarisation alone, where there was such a test. Those errors are percentages of the all-electron HSE06 value, and a positive one lies on the side away from zero. With p or d spin, much of r²SCAN's and PBEsol's difference from HSE06 in a is this error in the core's treatment, so b and the atoms' spins compare the functionals more fairly. The field gradients weren't tested in that way. Quadrupole couplings of B, Zn, Ga, Ge and In may be somewhat off. Searching 61 defects again, with three times the random moves, found a lower state at 7 of their 183 stable charges (4%).", "definitions": "Couplings are for H = S·A·I, with the state's whole spin S, and include the sign of the isotope's magnetic moment. The isotropic part a is the contact term. The axial part b is half of the dipolar principal value of largest size, so an axial tensor has a + 2b along its axis and a − b across it. At g = 2, 28.0 MHz splits a line by 1 mT. Vzz is the electric field gradient's principal value of largest size, and η is |Vxx − Vyy|/|Vzz|. In the methods other than HSE06, b and Vzz are from the principal values whose axes lie nearest to HSE06's. An atom's spin is the net spin, in electrons, of all the space that is nearer to it than to any other atom, so a vacancy's is shared among its neighbours. The parts by angular momentum are those within its PAW sphere, which misses much of a diffuse orbital and can take in some of a neighbour's. Places are in Å from the defect's middle. They and the axes are in the Cartesian frame of the primitive cell below. A small v is a vacancy.", "notes": ["Another state, with Sz = 0, was relaxed too, and in HSE06 lies 0.10 eV above this one. That one has opposed spins, and so is a mixture of spin states, whose own energies usually lie further apart."], "structure_in_HSE06": {"in_words": "One S lies on a 4-fold site of C, with 3 Si at 2.16 to 2.17 Å. A 4-fold site of Si is empty, 1.65 Å from the S.", "atoms_as_element_x_y_z_spin": ["S 0.00 0.00 0.82 0.02", "C 0.00 -1.92 -1.51 0.44", "C -1.68 0.96 -1.52 0.56", "C 1.69 0.97 -1.52 0.56", "Si 1.69 0.98 1.75 0.00", "Si -1.69 0.97 1.75 0.00", "Si 0.00 -1.96 1.75 0.01"]}, "spin_on_all_atoms_by_element": {"HSE06": {"C": 1.9, "S": 0.02, "Si": 0.08}, "DD-PBE0": {"C": 1.88, "S": 0.02, "Si": 0.1}, "r²SCAN": {"C": 1.91, "S": 0.02, "Si": 0.06}, "PBEsol": {"C": 1.82, "S": 0.03, "Si": 0.15}, "PBEsol on the mesh": {"C": 1.81, "S": 0.03, "Si": 0.16}}, "isotopes": {"³³S": {"I": "3/2", "γ/2π_MHz/T": 3.272, "Q_barn": -0.0678, "natural_abundance_percent": 0.76, "tests_on_radicals": {"with s-like spin": {"all_electron_a_in_HSE06_MHz": 230, "VASP's_error_percent": {"HSE06": 1, "r²SCAN": -3, "PBEsol": 3}}, "with pure p spin": {"all_electron_a_in_HSE06_MHz": 34.3, "VASP's_error_percent": {"HSE06": -1, "r²SCAN": -18, "PBEsol": 18}}, "VASP's_error_in_b_in_HSE06_percent": 0}}, "¹³C": {"I": "1/2", "γ/2π_MHz/T": 10.708, "natural_abundance_percent": 1.07, "tests_on_radicals": {"with s-like spin": {"all_electron_a_in_HSE06_MHz": 288, "VASP's_error_percent": {"HSE06": 1, "r²SCAN": 9, "PBEsol": 5}}, "with pure p spin": {"all_electron_a_in_HSE06_MHz": 83.2, "VASP's_error_percent": {"HSE06": 5, "r²SCAN": 40, "PBEsol": 19}}, "VASP's_error_in_b_in_HSE06_percent": 3}}, "²⁹Si": {"I": "1/2", "γ/2π_MHz/T": -8.465, "natural_abundance_percent": 4.6832, "tests_on_radicals": {"with s-like spin": {"all_electron_a_in_HSE06_MHz": -416, "VASP's_error_percent": {"HSE06": 1, "r²SCAN": -5, "PBEsol": 2}}, "with pure p spin": {"all_electron_a_in_HSE06_MHz": -145, "VASP's_error_percent": {"HSE06": 3, "r²SCAN": -15, "PBEsol": 8}}, "VASP's_error_in_b_in_HSE06_percent": -1}}}, "about_the_shells": "No symmetry was imposed on the runs. The approximate point group has those of the crystal's operations that keep the nearby atoms within 0.07 Å (0.2 Å in a flexible network, if its bonds match), and the main spins and their couplings within 15%, in HSE06 or on a mesh if one was run. Spins and tensors are averaged over it, since the supercell and its k-point often have less symmetry than the defect. Where they split like nuclei by more than that, the group found is too low. A shell is the nuclei of one element that lie about as far from the defect's middle and whose principal values match within about 5% of the largest, by symmetry or by chance. Its values are their mean, and its place, neighbours and axis are those of one of them. Only the defect's own atoms, those with the most spin and the most strongly coupled are given, and none that lies nearly as close to the defect's image in the next cell. The values are for one frozen structure, whose spin can be gathered on fewer atoms than ESR finds. A real centre that hops or tunnels between like distortions shows their average, and one on another of the host's sites may differ.", "approximate_point_group": "Cs", "shells": [{"nucleus": "³³S", "count": 1, "role": "the defect's own", "place_Å": "0.00 0.00 0.82", "from_the_nearest_atom_with_the_most_spin_Å": 3.04, "neighbours": "3 Si at 2.16 to 2.17 Å", "spin_on_each_atom": {"HSE06": 0.023, "DD-PBE0": 0.024, "r²SCAN": 0.023, "PBEsol": 0.028, "PBEsol on the mesh": 0.03}, "spin_in_its_sphere_in_HSE06": {"s": -0.003, "p": 0.004, "d": 0.005}, "isotropic_a_MHz": {"HSE06": -7.93, "DD-PBE0": -7.02, "r²SCAN": -5.27, "PBEsol": -5.12, "PBEsol on the mesh": -4.49}, "axial_b_MHz": {"HSE06": 0.23, "DD-PBE0": 0.18, "r²SCAN": 0.23, "PBEsol": 0.06, "PBEsol on the mesh": 0.08}, "principal_values_in_HSE06_MHz": [-8.22, -8.11, -7.48], "axis_of_b_in_HSE06": "0.00 -0.16 0.99", "quadrupole_coupling_eQVzz/h_MHz": {"HSE06": 11.8, "DD-PBE0": 11.6, "r²SCAN": 11.4, "PBEsol": 10.8, "PBEsol on the mesh": 11.2}, "η_in_HSE06": 0.05}, {"nucleus": "¹³C", "count": 2, "role": "the one with the most spin in HSE06", "place_Å": "1.69 0.97 -1.52", "neighbours": "3 Si at 1.83 Å", "spin_on_each_atom": {"HSE06": 0.564, "DD-PBE0": 0.541, "r²SCAN": 0.559, "PBEsol": 0.489, "PBEsol on the mesh": 0.489}, "spin_in_its_sphere_in_HSE06": {"s": 0.025, "p": 0.284}, "isotropic_a_MHz": {"HSE06": 55.9, "DD-PBE0": 50.3, "r²SCAN": 72.8, "PBEsol": 41.4, "PBEsol on the mesh": 43.0}, "core's_part_of_a_in_HSE06_MHz": -28.5, "axial_b_MHz": {"HSE06": 24.8, "DD-PBE0": 23.9, "r²SCAN": 25.4, "PBEsol": 21.1, "PBEsol on the mesh": 21.0}, "principal_values_in_HSE06_MHz": [106, 31.5, 30.8], "axis_of_b_in_HSE06": "0.82 0.50 -0.28"}, {"nucleus": "¹³C", "count": 1, "place_Å": "0.00 -1.92 -1.51", "from_the_nearest_atom_with_the_most_spin_Å": 3.33, "neighbours": "3 Si at 1.82 Å", "spin_on_each_atom": {"HSE06": 0.442, "DD-PBE0": 0.441, "r²SCAN": 0.44, "PBEsol": 0.425, "PBEsol on the mesh": 0.427}, "spin_in_its_sphere_in_HSE06": {"s": 0.022, "p": 0.226}, "isotropic_a_MHz": {"HSE06": 52.8, "DD-PBE0": 48.8, "r²SCAN": 63.8, "PBEsol": 42.4, "PBEsol on the mesh": 44.4}, "core's_part_of_a_in_HSE06_MHz": -22.5, "axial_b_MHz": {"HSE06": 19.6, "DD-PBE0": 19.5, "r²SCAN": 20.0, "PBEsol": 18.2, "PBEsol on the mesh": 18.3}, "principal_values_in_HSE06_MHz": [92.0, 33.7, 32.8], "axis_of_b_in_HSE06": "0.00 0.97 0.26"}, {"nucleus": "²⁹Si", "count": 2, "place_Å": "1.54 2.66 -0.83", "from_the_nearest_atom_with_the_most_spin_Å": 1.83, "neighbours": "4 C at 1.83 to 1.91 Å", "spin_on_each_atom": {"HSE06": 0.01, "DD-PBE0": 0.011, "r²SCAN": 0.007, "PBEsol": 0.014, "PBEsol on the mesh": 0.015}, "spin_in_its_sphere_in_HSE06": {"s": -0.003, "p": -0.005, "d": 0.011}, "isotropic_a_MHz": {"HSE06": 13.6, "DD-PBE0": 12.2, "r²SCAN": 13.0, "PBEsol": 9.51, "PBEsol on the mesh": 7.98}, "axial_b_MHz": {"HSE06": -0.5, "DD-PBE0": -0.49, "r²SCAN": -0.45, "PBEsol": -0.44, "PBEsol on the mesh": -0.41}, "principal_values_in_HSE06_MHz": [14.5, 13.8, 12.6], "axis_of_b_in_HSE06": "-0.30 0.79 0.53"}, {"nucleus": "²⁹Si", "count": 2, "place_Å": "-1.54 0.88 -3.34", "from_the_nearest_atom_with_the_most_spin_Å": 1.83, "neighbours": "4 C at 1.83 to 1.90 Å", "spin_on_each_atom": {"HSE06": 0.001, "DD-PBE0": 0.003, "r²SCAN": -0.001, "PBEsol": 0.006, "PBEsol on the mesh": 0.006}, "spin_in_its_sphere_in_HSE06": {"s": -0.003, "p": -0.007, "d": 0.007}, "isotropic_a_MHz": {"HSE06": 13.3, "DD-PBE0": 12.0, "r²SCAN": 12.9, "PBEsol": 9.7, "PBEsol on the mesh": 9.68}, "axial_b_MHz": {"HSE06": -0.13, "DD-PBE0": -0.09, "r²SCAN": -0.14, "PBEsol": -0.01, "PBEsol on the mesh": 0.0}, "principal_values_in_HSE06_MHz": [13.6, 13.4, 13.1], "axis_of_b_in_HSE06": "0.50 0.86 0.11"}, {"nucleus": "²⁹Si", "count": 2, "place_Å": "3.08 -0.01 -0.83", "from_the_nearest_atom_with_the_most_spin_Å": 1.83, "neighbours": "4 C at 1.83 to 1.91 Å", "spin_on_each_atom": {"HSE06": 0.009, "DD-PBE0": 0.01, "r²SCAN": 0.006, "PBEsol": 0.014, "PBEsol on the mesh": 0.014}, "spin_in_its_sphere_in_HSE06": {"s": -0.003, "p": -0.005, "d": 0.009}, "isotropic_a_MHz": {"HSE06": 12.3, "DD-PBE0": 10.9, "r²SCAN": 11.8, "PBEsol": 8.45, "PBEsol on the mesh": 8.18}, "axial_b_MHz": {"HSE06": -0.43, "DD-PBE0": -0.44, "r²SCAN": -0.41, "PBEsol": -0.41, "PBEsol on the mesh": -0.41}, "principal_values_in_HSE06_MHz": [13.1, 12.4, 11.5]}, {"nucleus": "¹³C", "count": 2, "place_Å": "-3.08 3.56 -1.45", "from_the_nearest_atom_with_the_most_spin_Å": 2.95, "neighbours": "4 Si at 1.88 to 1.90 Å", "spin_on_each_atom": {"HSE06": 0.041, "DD-PBE0": 0.042, "r²SCAN": 0.042, "PBEsol": 0.045, "PBEsol on the mesh": 0.04}, "spin_in_its_sphere_in_HSE06": {"s": 0.003, "p": 0.025}, "isotropic_a_MHz": {"HSE06": 7.21, "DD-PBE0": 6.82, "r²SCAN": 8.78, "PBEsol": 6.34, "PBEsol on the mesh": 8.01}, "core's_part_of_a_in_HSE06_MHz": -2.45, "axial_b_MHz": {"HSE06": 2.39, "DD-PBE0": 2.42, "r²SCAN": 2.51, "PBEsol": 2.49, "PBEsol on the mesh": 2.15}, "principal_values_in_HSE06_MHz": [12.0, 4.86, 4.78], "axis_of_b_in_HSE06": "-0.64 0.75 -0.14"}, {"nucleus": "²⁹Si", "count": 2, "place_Å": "-1.53 -2.66 -0.84", "from_the_nearest_atom_with_the_most_spin_Å": 3.69, "neighbours": "4 C at 1.82 to 1.92 Å", "spin_on_each_atom": {"HSE06": 0.007, "DD-PBE0": 0.009, "r²SCAN": 0.006, "PBEsol": 0.013, "PBEsol on the mesh": 0.014}, "spin_in_its_sphere_in_HSE06": {"s": -0.003, "p": -0.004, "d": 0.009}, "isotropic_a_MHz": {"HSE06": 10.4, "DD-PBE0": 9.48, "r²SCAN": 9.83, "PBEsol": 7.72, "PBEsol on the mesh": 6.49}, "axial_b_MHz": {"HSE06": -0.48, "DD-PBE0": -0.49, "r²SCAN": -0.46, "PBEsol": -0.46, "PBEsol on the mesh": -0.45}, "principal_values_in_HSE06_MHz": [11.1, 10.6, 9.4], "axis_of_b_in_HSE06": "0.86 0.22 -0.45"}], "zero_field_splitting": {"about": "It's for H = D(Sz² − S(S+1)/3) + E(Sx² − Sy²), and has only the electrons' magnetic dipole interaction, in one spin-polarised determinant. That leaves out spin–orbit coupling, which matters beside heavier atoms, or where two spins share one atom or a diatomic. It isn't corrected for spin contamination, which can change it by tens of per cent. A D or an E under about 150 MHz can be wholly the supercell's, and where E is near D/3, D's sign means little. Unless symmetry makes it zero, a small E beside a large D is rough, and is given only as a bound. It missed its check against 8 measured centres in diamond, SiC and h-BN: HSE06's median error in D's size was 42%, with 6 too large, and PBEsol's was 23%.", "D_MHz": {"HSE06": 1921, "DD-PBE0": 1823, "r²SCAN": 2014, "PBEsol": 1712}, "axis_in_HSE06": "0.00 0.06 1.00"}, "agreement_between_methods": {"about": "Each is against HSE06. The overlap is 1 − Σ|s − s′|/Σ(|s| + |s′|) over all atoms, and is 1 where their spins are the same. The counts and the mean are over the shells above that have a principal value of 5 MHz or more in HSE06, and the mean is of the changes' sizes, in the principal value whose axis lies nearest to that of HSE06's largest.", "DD-PBE0": {"overlap_of_the_atoms'_spins": 0.98, "shells_with_the_same_sign_of_a": "8 of 8", "same_strongest_shell": true, "mean_change_in_the_largest_principal_value_percent": 8}, "r²SCAN": {"overlap_of_the_atoms'_spins": 0.98, "shells_with_the_same_sign_of_a": "8 of 8", "same_strongest_shell": true, "mean_change_in_the_largest_principal_value_percent": 12}, "PBEsol": {"overlap_of_the_atoms'_spins": 0.92, "shells_with_the_same_sign_of_a": "8 of 8", "same_strongest_shell": true, "mean_change_in_the_largest_principal_value_percent": 24}}, "host_crystal": {"space_group": "P6_3mc", "primitive_cell_Å": ["3.0779 0.0000 0.0000", "-1.5390 2.6655 0.0000", "0.0000 0.0000 10.0772"], "supercell_matrix": [[0, 4, 0], [2, -1, -1], [-5, -2, 0]], "nearest_image_Å": 12.3}, "run_times": ["a rough start in PBEsol or PBEsol+U, an HSE06 relaxation, and the couplings in HSE06 and then in the three other methods, and in PBEsol on a mesh, in VASP (159 atoms): 6,477 s on 16 vCPUs (AMD EPYC).", "a rough start in PBEsol or PBEsol+U and an HSE06 relaxation of the other state, in VASP (159 atoms): 1,515 s on 16 vCPUs (Intel Xeon)."]}